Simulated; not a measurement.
{"series": "The cleavage of NiAs-type AuSn", "what_changes": "the plane", "about": "These values are gathered from the members' own records, and the series may have further members that aren't given here. A pair of members is compared in the methods that have both. The methods disagree on it if two put it in opposite orders, each by more than any stated margin, and it's otherwise too close to tell if one is within that margin. Signs are counted likewise. A percentage is null where the mean size is within the margin. Agreement between methods doesn't show that they're right.", "quantities": [{"quantity": "the lowest relaxed work of separation, in J/m²", "methods_and_checks": ["The work of separation is the energy to part the crystal at a cut, per unit area, and so is the sum of the two new faces' energies. The rigid one moves the two sides apart with no atom relaxed, and the traction is its slope with the opening. r²SCAN relaxed a member in VASP 6.6.1 (a patched build), and any other functional is a single point on its structures, strained to its own lattice but for HSE06 and r²SCAN+rVV10. The main method missed its check against published measurements, most of them taken from abstracts or at second hand: Griffith's toughness was off by 64% (1.3 MPa√m) at the median of 12 measured planes of metallic crystals, and too low in 9, as plastic flow adds to the real one, and the order was right in 60% of the pairs whose measurements differ by over 30%. The plane of lowest toughness was one that is seen to cleave most readily in 36 of 47 crystals."], "members": [{"member": "(0 0 0 1)", "note": "Even in the plane's own cell, the clean faces are a reconstruction that the search found, and which may need heat to form. Relaxed as they were cut, their work without spin is 0.64 J/m², or 51%, higher.", "r2SCAN": 1.245, "PBEsol": 1.465, "RPBE": 0.868, "r2SCAN+rVV10": 1.642}, {"member": "(1 0 -1 0)", "r2SCAN": 1.214, "PBEsol": 1.394, "RPBE": 0.752, "r2SCAN+rVV10": 1.611}], "agreement": {"margin": 0.03, "all methods": {"on_each_member's_sign": {"agree": 2, "disagree": 0}, "on_each_pair's_order": {"agree": 1, "disagree": 0}}, "PBEsol against r2SCAN": {"on_each_member's_sign": {"agree": 2, "disagree": 0}, "on_each_pair's_order": {"agree": 1, "disagree": 0}, "mean_difference": 0.2, "mean_absolute_difference_as_percent_of_the_mean_size": 16.3, "mean_absolute_difference_in_changes_between_members_as_percent_of_their_mean_size": 129.0}, "RPBE against r2SCAN": {"on_each_member's_sign": {"agree": 2, "disagree": 0}, "on_each_pair's_order": {"agree": 1, "disagree": 0}, "mean_difference": -0.42, "mean_absolute_difference_as_percent_of_the_mean_size": 34.1, "mean_absolute_difference_in_changes_between_members_as_percent_of_their_mean_size": 274.2}, "r2SCAN+rVV10 against r2SCAN": {"on_each_member's_sign": {"agree": 2, "disagree": 0}, "on_each_pair's_order": {"agree": 1, "disagree": 0}, "mean_difference": 0.397, "mean_absolute_difference_as_percent_of_the_mean_size": 32.3, "mean_absolute_difference_in_changes_between_members_as_percent_of_their_mean_size": 0.0}}}, {"quantity": "the rigid work of separation, in J/m²", "methods_and_checks": ["The work of separation is the energy to part the crystal at a cut, per unit area, and so is the sum of the two new faces' energies. The rigid one moves the two sides apart with no atom relaxed, and the traction is its slope with the opening. r²SCAN relaxed a member in VASP 6.6.1 (a patched build), and any other functional is a single point on its structures, strained to its own lattice but for HSE06 and r²SCAN+rVV10. The main method missed its check against published measurements, most of them taken from abstracts or at second hand: Griffith's toughness was off by 64% (1.3 MPa√m) at the median of 12 measured planes of metallic crystals, and too low in 9, as plastic flow adds to the real one, and the order was right in 60% of the pairs whose measurements differ by over 30%. The plane of lowest toughness was one that is seen to cleave most readily in 36 of 47 crystals."], "members": [{"member": "(0 0 0 1)", "note": "Even in the plane's own cell, the clean faces are a reconstruction that the search found, and which may need heat to form. Relaxed as they were cut, their work without spin is 0.64 J/m², or 51%, higher.", "r2SCAN": 1.993, "PBEsol": 2.24, "RPBE": 1.363, "r2SCAN+rVV10": 2.44}, {"member": "(1 0 -1 0)", "r2SCAN": 1.302, "PBEsol": 1.459, "RPBE": 0.855, "r2SCAN+rVV10": 1.727}], "agreement": {"margin": 0.03, "all methods": {"on_each_member's_sign": {"agree": 2, "disagree": 0}, "on_each_pair's_order": {"agree": 1, "disagree": 0}}, "PBEsol against r2SCAN": {"on_each_member's_sign": {"agree": 2, "disagree": 0}, "on_each_pair's_order": {"agree": 1, "disagree": 0}, "mean_difference": 0.202, "mean_absolute_difference_as_percent_of_the_mean_size": 12.3, "mean_absolute_difference_in_changes_between_members_as_percent_of_their_mean_size": 13.0}, "RPBE against r2SCAN": {"on_each_member's_sign": {"agree": 2, "disagree": 0}, "on_each_pair's_order": {"agree": 1, "disagree": 0}, "mean_difference": -0.539, "mean_absolute_difference_as_percent_of_the_mean_size": 32.7, "mean_absolute_difference_in_changes_between_members_as_percent_of_their_mean_size": 26.5}, "r2SCAN+rVV10 against r2SCAN": {"on_each_member's_sign": {"agree": 2, "disagree": 0}, "on_each_pair's_order": {"agree": 1, "disagree": 0}, "mean_difference": 0.436, "mean_absolute_difference_as_percent_of_the_mean_size": 26.5, "mean_absolute_difference_in_changes_between_members_as_percent_of_their_mean_size": 3.2}}}, {"quantity": "the peak of the rigid traction, in GPa", "methods_and_checks": ["The work of separation is the energy to part the crystal at a cut, per unit area, and so is the sum of the two new faces' energies. The rigid one moves the two sides apart with no atom relaxed, and the traction is its slope with the opening. r²SCAN relaxed a member in VASP 6.6.1 (a patched build), and any other functional is a single point on its structures, strained to its own lattice but for HSE06 and r²SCAN+rVV10. The main method missed its check against published measurements, most of them taken from abstracts or at second hand: Griffith's toughness was off by 64% (1.3 MPa√m) at the median of 12 measured planes of metallic crystals, and too low in 9, as plastic flow adds to the real one, and the order was right in 60% of the pairs whose measurements differ by over 30%. The plane of lowest toughness was one that is seen to cleave most readily in 36 of 47 crystals."], "members": [{"member": "(0 0 0 1)", "note": "Even in the plane's own cell, the clean faces are a reconstruction that the search found, and which may need heat to form. Relaxed as they were cut, their work without spin is 0.64 J/m², or 51%, higher.", "r2SCAN": 11.8, "PBEsol": 13.2, "RPBE": 8.69, "r2SCAN+rVV10": 13.0}, {"member": "(1 0 -1 0)", "r2SCAN": 8.66, "PBEsol": 9.71, "RPBE": 6.41, "r2SCAN+rVV10": 9.91}], "agreement": {"margin": 0.3, "all methods": {"on_each_member's_sign": {"agree": 2, "disagree": 0}, "on_each_pair's_order": {"agree": 1, "disagree": 0}}, "PBEsol against r2SCAN": {"on_each_member's_sign": {"agree": 2, "disagree": 0}, "on_each_pair's_order": {"agree": 1, "disagree": 0}, "mean_difference": 1.22, "mean_absolute_difference_as_percent_of_the_mean_size": 12.0, "mean_absolute_difference_in_changes_between_members_as_percent_of_their_mean_size": 11.1}, "RPBE against r2SCAN": {"on_each_member's_sign": {"agree": 2, "disagree": 0}, "on_each_pair's_order": {"agree": 1, "disagree": 0}, "mean_difference": -2.68, "mean_absolute_difference_as_percent_of_the_mean_size": 26.2, "mean_absolute_difference_in_changes_between_members_as_percent_of_their_mean_size": 27.4}, "r2SCAN+rVV10 against r2SCAN": {"on_each_member's_sign": {"agree": 2, "disagree": 0}, "on_each_pair's_order": {"agree": 1, "disagree": 0}, "mean_difference": 1.22, "mean_absolute_difference_as_percent_of_the_mean_size": 12.0, "mean_absolute_difference_in_changes_between_members_as_percent_of_their_mean_size": 1.6}}}, {"quantity": "Griffith's toughness at its least, in MPa√m", "methods_and_checks": ["The work of separation is the energy to part the crystal at a cut, per unit area, and so is the sum of the two new faces' energies. The rigid one moves the two sides apart with no atom relaxed, and the traction is its slope with the opening. r²SCAN relaxed a member in VASP 6.6.1 (a patched build), and any other functional is a single point on its structures, strained to its own lattice but for HSE06 and r²SCAN+rVV10. The main method missed its check against published measurements, most of them taken from abstracts or at second hand: Griffith's toughness was off by 64% (1.3 MPa√m) at the median of 12 measured planes of metallic crystals, and too low in 9, as plastic flow adds to the real one, and the order was right in 60% of the pairs whose measurements differ by over 30%. The plane of lowest toughness was one that is seen to cleave most readily in 36 of 47 crystals."], "members": [{"member": "(0 0 0 1)", "note": "Even in the plane's own cell, the clean faces are a reconstruction that the search found, and which may need heat to form. Relaxed as they were cut, their work without spin is 0.64 J/m², or 51%, higher.", "r2SCAN": 0.353}, {"member": "(1 0 -1 0)", "r2SCAN": 0.259}]}]}